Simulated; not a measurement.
{"formula": "Mg5Au2Zn", "space_group": "Pbam", "property": "Bader charges", "method": {"name": "r²SCAN, with Bader's analysis of the density", "program": "our DFT code", "known_error": "In our tests on over 100 crystals, our DFT code's and VASP's mean charges of an element differed by 0.01 e in the median, and by about 0.3 e at most, in perchlorates, where our DFT code's match a calculation with all the electrons."}, "notes": ["A Bader charge is not an oxidation state: in a salt it's usually smaller, and in an alloy it also counts how the atoms share the space.", "Our own script averages the atoms' charges, and gives any maximum of the density on a bond between two like atoms of a non-metal or metalloid to those atoms.", "Electrons between the atoms, as in an electride, count as an atom's unless the density has a maximum there.", "The values leave out spin–orbit coupling."], "structure": {"cell": {"a": 5.819, "b": 11.245, "c": 4.461}, "sites": [["Mg", "2a", 0, 0, 0], ["Mg", "4g", 0.1112, 0.2647, 0], ["Mg", "4h", 0.1731, 0.6114, 0.5], ["Au", "4h", 0.1546, 0.8644, 0.5], ["Zn", "2c", 0, 0.5, 0]], "relaxed_in": "r²SCAN", "starting_structure": "a calculated one from the Alexandria database"}, "values": {"mean_charges_e": {"Mg": 1.52, "Au": -2.77, "Zn": -2.06}, "mean_basin_volumes_Å3": {"Mg": 6.6, "Au": 40.0, "Zn": 32.9}}, "ground_state": {"method": "r²SCAN", "program": "our DFT code", "energy_above_hull_meV_per_atom": 60, "magnetic_order": "none"}, "run_times": {"this_property": ["Our DFT code, r²SCAN single point with Bader charges (16 atoms, 288 k-points): 10 s on 16 vCPUs (AMD EPYC)."]}}